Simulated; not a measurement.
{"formula": "RuCu2Al3", "space_group": "P4/mmm", "property": "electric field gradients and quadrupole couplings", "method": {"name": "r²SCAN", "program": "dft", "known_error": "In our tests on 74 crystals, 83 quadrupole couplings of various elements lay typically 10% from the measured ones, and within 25% four times in five, though small ones can be far off."}, "notes": ["The gradients are for atoms at rest. Vzz is the tensor's principal value of largest size. A coupling is the size of eQVzz/h, for the isotope's tabulated quadrupole moment Q (Stone, IAEA, INDC(NDS)-0833, 2021). A site's number counts its element's sites in the structure's order."], "caution": "Some of these results are doubtful; see the notes after them.", "values": {"sites": {"Ru": {"Vzz_1e21_V_per_m2": 4.62, "asymmetry": 0.0, "isotope": "101Ru", "quadrupole_coupling_size_MHz": 51.4, "highest_NQR_line_MHz": 15.4}, "Cu": {"Vzz_1e21_V_per_m2": -3.33, "asymmetry": 0.0, "Vzz_axis": "along c (towards a neighbouring Ru)", "isotope": "63Cu", "quadrupole_coupling_size_MHz": 17.7, "highest_NQR_line_MHz": 8.85}, "Al1": {"Vzz_1e21_V_per_m2": -1.26, "asymmetry": 0.0, "isotope": "27Al", "quadrupole_coupling_size_MHz": 4.47, "highest_NQR_line_MHz": 1.34}, "Al2": {"Vzz_1e21_V_per_m2": 0.73, "asymmetry": 0.0, "isotope": "27Al", "quadrupole_coupling_size_MHz": 2.59, "highest_NQR_line_MHz": 0.778}}}, "structure": {"cell": {"a": 3.014, "c": 8.641}, "sites": [["Ru", "1a", 0, 0, 0], ["Cu", "2g", 0, 0, 0.3332], ["Al", "1d", 0.5, 0.5, 0.5], ["Al", "2h", 0.5, 0.5, 0.16]], "relaxed_in": "r²SCAN", "starting_structure": "a calculated one from the Alexandria database"}, "ground_state": {"method": "r²SCAN", "program": "dft", "energy_above_hull_meV_per_atom": 37, "magnetic_order": "none"}, "notes_on_the_results": {"notes": ["By Löwdin's projections, Cu's d orbitals hold 9.71 electrons, and dxy + dx²−y² − (dxz + dyz)/2 − dz² is −0.01, with z along the axis of Vzz. These counts move charge from anions to cations, so they compare only between sites with like neighbours, and to about 0.03 electron. A positive imbalance makes Vzz more positive, but uneven p orbitals, which aren't counted, often outweigh it.", "At Ru, Al1 and Al2, a coarser mesh of k-points may change the gradient by up to a quarter, or by 0.04 × 10²¹ V/m² where it is small."]}, "run_times": {"this_property": ["r²SCAN single point with electric field gradients (6 atoms, 5,054 k-points): 8 s on 16 vCPUs (AMD EPYC).", "r²SCAN single point with electric field gradients (6 atoms, 2,250 k-points): 13 s on 4 vCPUs (AMD EPYC).", "r²SCAN single point (6 atoms, 1,024 k-points): 10 s on 4 vCPUs (AMD EPYC).", "Together these used 3.7 vCPU-minutes."]}}